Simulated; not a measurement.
{"formula": "Pd5ZnP", "space_group": "P4/mmm", "property": "Bader charges", "method": {"name": "r²SCAN, with Bader's analysis of the density", "program": "our DFT code", "known_error": "In our tests on over 100 crystals, our DFT code's and VASP's mean charges of an element differed by 0.01 e in the median, and by about 0.3 e at most, in perchlorates, where our DFT code's match a calculation with all the electrons."}, "notes": ["Sites are numbered by element in the order of the structure's list, and are given only where an element's atoms differ by 0.05 e or more.", "A Bader charge is not an oxidation state: in a salt it's usually smaller, and in an alloy it also counts how the atoms share the space.", "Our own script averages the atoms' charges, and gives any maximum of the density on a bond between two like atoms of a non-metal or metalloid to those atoms.", "Electrons between the atoms, as in an electride, count as an atom's unless the density has a maximum there."], "values": {"mean_charges_e": {"Pd": -0.13, "Zn": 0.57, "P": 0.09}, "charges_of_unlike_sites_e": {"Pd1": -0.26, "Pd2": -0.1}, "mean_basin_volumes_Å3": {"Pd": 15.9, "Zn": 11.5, "P": 12.1}}, "structure": {"cell": {"a": 3.89, "c": 6.812}, "sites": [["Pd", "1a", 0, 0, 0], ["Pd", "4i", 0, 0.5, 0.2924], ["Zn", "1c", 0.5, 0.5, 0], ["P", "1b", 0, 0, 0.5]], "relaxed_in": "r²SCAN", "starting_structure": "a calculated one from the Materials Project"}, "ground_state": {"method": "r²SCAN", "program": "our DFT code", "energy_above_hull_meV_per_atom": 0, "magnetic_order": "none"}, "run_times": {"this_property": ["Our DFT code, r²SCAN single point with Bader charges (7 atoms, 810 k-points): 17 s on 4 vCPUs (AMD EPYC)."]}}